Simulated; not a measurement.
{"formula": "Zr3SnP", "space_group": "Cmcm", "property": "relaxed structure and formation energy", "method": {"name": "r²SCAN", "program": "dft", "known_error": "On compounds other than oxides and halides in our tests, it missed measured formation enthalpies by 0.06 eV per atom and volumes by 1.6% on average. Its competing phases and elements may have used any of our builds. Put on one zero, their energies agreed within 0.13 meV per atom in nine of ten, but about one magnetic run in fifty ended in another state."}, "notes": ["A learned potential took the relaxation's first steps, and DFT finished it. No distortion of lower symmetry was looked for, except any that an order of spins or orbitals brings, so the crystal may be unstable against one.", "The values with spin–orbit coupling rest on a further run, with no atom moved. All the others leave it out.", "The hull is built from a list of measured and predicted phases of these elements, in the same method. Most of those were relaxed by a learned potential and then loosely by DFT, which in a few left the potential's cell as it was.", "In our tests the cohesive energies of 22 transition metals missed by 0.4 eV per atom on average, and a compound carries its elements' errors in proportion.", "The states at the Fermi level are averaged over about 0.1 eV.", "A label such as Zr1 counts that element's sites, in the structure's order.", "Our list of phases has no other structure of this formula, so none was compared.", "r²SCAN puts grey tin, the reference for Sn, about 0.1 eV per atom too far below white tin, the metal (against the real difference in Mehl et al., arXiv:2010.07168). So a metal's formation energy can be about 0.1 eV too high for each Sn atom, as our fit to measured intermetallics also finds, with a wide scatter. That changes its energy above the hull only where elemental Sn is a competing phase."], "values": {"formation_energy_eV_per_atom": -0.97, "energy_above_hull_meV_per_atom": 69, "cohesive_energy_eV_per_atom": 5.71, "band_gap_eV": 0.0, "states_at_fermi_level_per_eV_per_atom": 0.6, "unenhanced_sommerfeld_coefficient_mJ_per_K2_per_mol_of_atoms": 1.41, "density_g_per_cm3": 6.54, "volume_Å3_per_atom": 21.49, "magnetic_order": "none", "formation_energy_with_spin_orbit_eV_per_atom": -0.972, "band_gap_with_spin_orbit_eV": 0.0, "states_at_fermi_level_with_spin_orbit_per_eV_per_atom": 0.6, "dimensions_of_bonding": 3, "is_polar": false, "nearest_neighbours_Å": {"Zr–P": 2.5, "Zr–Sn": 2.95}, "neighbours": {"Zr1": "2 P at 2.50 Å (151° apart), 3 Sn (2 at 2.95 and 1 at 3.57 Å) and 8 Zr (4 at 3.50 and 4 at 3.65 Å)", "Zr2": "2 P at 2.56 Å (97° apart), 3 Sn (2 at 2.99 and 1 at 3.20 Å) and 10 Zr at 3.38 to 3.82 Å", "Sn": "9 Zr at 2.95 to 3.57 Å", "P": "6 Zr (2 at 2.50 and 4 at 2.56 Å) [PZr₆ octahedron, angles 83 to 97°]"}, "shortest_distances_of_other_pairs_Å": {"Sn–Sn": 3.82}, "lowest_mixture_of_other_formulas": [{"formula": "Zr5SnP2", "space_group": "I4/mcm", "share_of_atoms": 0.64, "formation_energy_eV_per_atom": -1.103, "structure_is_by_analogy": true}, {"formula": "Zr5Sn3P", "space_group": "P6_3/mcm", "share_of_atoms": 0.36, "formation_energy_eV_per_atom": -0.925, "structure_is_from": "the Materials Project"}], "energy_above_that_mixture_meV_per_atom": 69}, "structure": {"cell": {"a": 3.824, "b": 11.635, "c": 9.661}, "sites": [["Zr", "4c", 0, 0.0543, 0.25], ["Zr", "8f", 0, 0.3608, 0.055], ["Sn", "4c", 0, 0.7471, 0.25], ["P", "4a", 0, 0, 0]], "relaxed_in": "r²SCAN", "before_relaxation": {"source": "a calculated one from the Open Quantum Materials Database", "space_group": "Cmcm", "cell": {"a": 3.824, "b": 11.646, "c": 9.711}, "sites": [["Zr", "4c", 0, 0.0525, 0.25], ["Zr", "8f", 0, 0.3603, 0.0546], ["Sn", "4c", 0, 0.7468, 0.25], ["P", "4a", 0, 0, 0]]}}, "notes_on_the_results": {"notes": ["The formation energy is relative to ω-Zr (lower in r²SCAN than its usual form), grey Sn and black P (measured enthalpies usually start from red P or else from white P, which lies higher).", "No lower state came from starting with parallel or opposed spins."]}, "run_times": {"relaxation_and_ground_state": ["The learned potential PET-MAD, first guess at the structure, which DFT may not use (10 atoms): 10 s on 4 vCPUs (AMD EPYC).", "r²SCAN single point, 10 runs (10 atoms): from 12 s (162 k-points, light settings) to 40 s (162 k-points, spin-polarised, light settings) on 4 vCPUs (Intel Xeon), summing to 4.4 min.", "r²SCAN single point, 3 runs (spin-polarised, light settings): from 11 s (20 atoms, 90 k-points) to 24 s (10 atoms, 162 k-points) on 16 vCPUs (Intel Xeon), summing to 49 s.", "r²SCAN relaxation (10 atoms, 192 k-points, 5 steps): 13 s on 16 vCPUs (Intel Xeon).", "r²SCAN single point with band energies (10 atoms, 240 k-points, bands at 187 k-points): 9 s on 16 vCPUs (AMD EPYC).", "r²SCAN single point with density of states (10 atoms, 96 k-points, 768-point k-mesh for the density of states): 13 s on 16 vCPUs (Intel Xeon).", "r²SCAN+SOC single point with density of states (10 atoms, 96 k-points, 768-point k-mesh for the density of states): 50 s on 16 vCPUs (Intel Xeon).", "Together these used 54 vCPU-minutes."]}}